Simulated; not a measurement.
{"formula": "LiF", "space_group": "Fm-3m", "property": "relaxed structure and ground state", "method": {"name": "optB86b-vdW", "program": "VASP 6.6.1", "in_general": "The crystal is relaxed with density functional theory in VASP, a plane-wave PAW code, using optB86b-vdW, a nonlocal van der Waals functional, with spin. DFT starts from a learned potential's guess (PET-MAD or PET-OMat) where that lies near the starting structure, and from the starting structure too where the guess goes far. A few collinear magnetic orders are tried wherever a moment survives, and the relaxation keeps the starting symmetry unless such an order lowers it. All this is at 0 K, for perfectly ordered crystals, without zero-point energy, spin–orbit coupling or a Hubbard U. VASP gives the energies, forces and stresses, and our own optimiser moves the atoms and the cell, with the stress corrected for the finite cutoff."}, "values": {"volume_Å3_per_atom": 8.18, "density_g_per_cm3": 2.63, "formation_energy_eV_per_atom": -3.085, "band_gap_eV": 9.16, "least_direct_gap_eV": 9.16, "magnetic_order": "none"}, "structure": {"cell": {"a": 4.03}, "sites": [["Li", "4a", 0, 0, 0], ["F", "4b", 0.5, 0.5, 0.5]], "relaxed_in": "optB86b-vdW", "starting_structure": "a measured one from the Crystallography Open Database", "before_relaxation": {"space_group": "Fm-3m", "cell": {"a": 4.028}, "sites": [["Li", "4a", 0, 0, 0], ["F", "4b", 0.5, 0.5, 0.5]]}}, "measured": ["Measured at an unlisted temperature: a = 4.028 Å (Ott, Zeitschrift für Kristallographie, 1926; COD 1010990). Cells that old were often given in kX units, and so may be 0.2% too short. The relaxed volume is 0.1% larger."], "notes_on_the_results": {"notes": ["Relaxed LiF: space group Fm-3m, 2 atoms in the primitive cell, 8.18 Å³ per atom, 2.63 g/cm³", "Neighbours: Li has 6 F at 2.01 Å [LiF₆ octahedron]. F has 6 Li at 2.01 Å. The shortest Li–Li distance is 2.85 Å.", "Formation energy: −3.085 eV per atom, from bcc Li (space group Im-3m) and F₂ molecules.", "Magnetism: no moments survive from a start with parallel spins.", "Band gap (optB86b-vdW): 9.16 eV, direct, at Γ."]}, "run_times": {"this_calculation": ["VASP, optB86b-vdW single point, 2 runs (2 atoms): 7 s (11×11×11 k-mesh) and 10 s (7×7×7 k-mesh, spin-polarised, light settings) on 16 vCPUs (AMD EPYC).", "The learned potential PET-OMat, finite-difference Hessian to precondition DFT's relaxation (2 atoms): 8 s on 4 vCPUs (Intel Xeon).", "VASP, optB86b-vdW relaxation (2 atoms, 7×7×7 k-mesh, 3 steps): 11 s on 16 vCPUs (AMD EPYC).", "VASP, optB86b-vdW single point with band energies (2 atoms, 8×8×8 k-mesh, bands at 141 k-points): 14 s on 16 vCPUs (AMD EPYC).", "Together these used 12 vCPU-minutes."]}}